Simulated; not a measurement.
{"formula": "Sc2GeSe4", "space_group": "Fd-3m", "property": "point defect", "of": {"defect": "Se on Ge's site"}, "method": {"name": "r²SCAN+rVV10 supercell at one k-point, searched from several starting structures in PBEsol, corrected for its size, and set against HSE06's band edges", "program": "VASP 6.6.1, with our DFT code for the band edges and the permittivity, and pydefect 0.10.1 for the correction"}, "notes": ["Charges from +2 to 0 were calculated, in a supercell of 56 atoms whose images lie 11.3 Å apart. There, at one mean-value k-point, away from Γ, VASP relaxed eleven defect structures with PBEsol, and then, with r²SCAN+rVV10, the best at each charge that the defect held. A relaxation stops, often at its first step in the second functional, once it is predicted to gain under 4 meV more in the first or 8 meV in the second, and that gain is counted. One that runs out of steps may have up to 50 meV left. The size correction (after Kumagai and Oba) uses a static permittivity of 21.", "Only the nearest neighbours are listed, so longer bonds may be left out."], "caution": "Some of these results are doubtful; see the notes after them.", "values": {"host_band_gap_eV": 1.25, "stable_charges": [0], "further_charges_may_be_stable": true, "transition_levels": [], "formation_energy_with_fermi_level_at_valence_band_top_eV": {"+2": null, "0": 1.27}, "formation_energy_with_fermi_level_in_mid_gap_eV": 1.27, "growth_for_these_energies": {"favours_the_defect": "most", "chemical_potentials_from_elements_at_0_K_eV": {"Se": -0.42, "Ge": -0.07}, "in_equilibrium_with": ["the phases into which the crystal would decompose, in its place", "solid GeSe from Alexandria", "solid GeSe₂ from the Materials Project"]}, "opposite_growth": {"chemical_potentials_from_elements_at_0_K_eV": {"Se": -0.48, "Ge": 0.0}, "in_equilibrium_with": ["the phases into which the crystal would decompose, in its place", "elemental Ge", "solid GeSe from Alexandria"], "adds_to_formation_energy_eV": 0.13}}, "structure": {"origin_choice": 2, "cell": {"a": 11.253}, "sites": [["Sc", "16c", 0, 0, 0], ["Ge", "8b", 0.375, 0.375, 0.375], ["Se", "32e", 0.2402, 0.2402, 0.2402]], "relaxed_in": "r²SCAN+rVV10", "starting_structure": "a calculated one from the Open Quantum Materials Database"}, "ground_state": {"method": "r²SCAN+rVV10", "program": "our DFT code", "energy_above_hull_meV_per_atom": 88, "magnetic_order": "none"}, "notes_on_the_results": {"notes": ["Aligned by the mean electrostatic potential, HSE06's valence-band top lies 0.05 eV below r²SCAN+rVV10's, and its conduction-band bottom 0.38 eV above r²SCAN+rVV10's, whose gap is 0.82 eV with the supercell's settings. Unless it is said below, a deep level stays put while those edges move, so its depth changes by that edge's shift.", "The defect is neutral at every Fermi level, with no level in the gap. It isn't known whether the defect can turn positive.", "At a charge of 0, it has 3 Se at 2.53 Å, where Ge had 4 Se at 2.63 Å (of which 1 Se is now 3.57 Å away), and lies 0.9 Å off the site.", "At a charge of +2 it or the atoms near it can rearrange, but the best such structure that was found didn't come out stable: it has 3 Se at 2.53 to 2.56 Å, where Ge had 4 Se at 2.63 Å (of which 1 Se is now 3.56 Å away), and lies 0.8 Å off the site.", "These energies put the crystal 88 meV per atom above its competing phases of other formulas, so it is taken as level with them, which narrows the chemical potentials' range or fixes them.", "No run was made at a negative charge, since the search stops where PBEsol shows no level of the defect's own for more electrons, so such a state isn't ruled out.", "Where this defect's charge is +2, an atom has left its site, or a carrier lies some way off, so the defect has no clear centre. The size correction's point charge is then put at whichever of several places, among the defect's parts, makes the correction largest. One point charge describes so extended a defect only roughly, so that energy and its levels are less sure.", "No growth is in equilibrium with so unstable a crystal. Its own atoms' chemical potentials are on average 0.09 eV higher than those that are used, and one element's may be many times that, which would shift the formation energies, but not the levels.", "At one or more charges, the potentials at the distant atoms, on which the correction for the supercell's size is aligned, disagree among themselves. So that correction is unusually uncertain there, and the values that it's likeliest to spoil aren't given.", "The remaining notes are on the crystal's structure and ground state.", "Another structure of this formula, one built by analogy in space group Pnma, lies 16 meV per atom below the crystal.", "At its size, the gap in r²SCAN+rVV10 is typically 20 to 40% too narrow, by our tests, and can be under half the real one."], "on_the_method": {"known_error": "This sort of defect wasn't checked systematically, but donors' levels deeper than 0.1 eV were 0.4 eV from measured ones on average, and anion vacancies' 0.6 eV; formation energies were 0.5 eV off for Schottky and Frenkel pairs, nearly all in halides, and a like calculation of neutral oxygen vacancies was 0.8 eV off."}}, "run_times": {"this_property": ["Our DFT code, r²SCAN single point, 2 runs (14 atoms): 8 s (3×3×3 k-mesh) and 10 s (5×5×5 k-mesh) on 4 vCPUs (AMD EPYC).", "Our DFT code, r²SCAN single point with band energies, 3 runs (14 atoms, 4×4×4 k-mesh): from 12 s (bands at 15 k-points) to 16 s (bands at 33 k-points) on 4 vCPUs (AMD EPYC), summing to 42 s.", "Our DFT code, HSE06 single point with band energies (14 atoms, 4×4×4 k-mesh, bands at 2 k-points): 1.9 min on 16 vCPUs (AMD EPYC).", "Our DFT code, r²SCAN single point with band energies (14 atoms, 4×4×4 k-mesh, bands at 4 k-points): 9 s on 4 vCPUs (AMD EPYC).", "Our DFT code, r²SCAN DFPT Γ-point phonons, permittivity and Born charges with their ground state (14 atoms, 4×4×4 k-mesh, 6×6×6 k-mesh for the density and further k-points of its own for the field's response): 73 s on 16 vCPUs (AMD EPYC).", "pydefect, finite-size charge corrections, 7 runs: 2 s each on 4 vCPUs, summing to 14 s.", "Its runs, timed or not, include those on the perfect crystal, and any on an element, but not those behind its hull of competing phases."]}}